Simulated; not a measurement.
{"series": "Ions by the loss of NMe2 from Ti(NMe2)₄₋ₙ(OH)ₙ, in the gas", "what_changes": "the number of NMe2 ligands that OH replaces, n", "about": "These values are gathered from the members' own records, and the series may have further members that aren't given here. A pair of members is compared in the methods that have both. The methods disagree on it if two put it in opposite orders, each by more than any stated margin, and it's otherwise too close to tell if one is within that margin. Signs are counted likewise. A percentage is null where the mean size is within the margin. Agreement between methods doesn't show that they're right.", "quantities": [{"quantity": "the threshold at 0 K of dissociative attachment, with the electron on what is lost, in eV", "methods_and_checks": ["A threshold is the least energy that an electron has to bring for the parts at rest, with no barrier or resonance calculated, and a negative one means that the step gives out energy. Single points in PySCF, in a triple-zeta basis with diffuse functions (quadruple zeta for CCSD(T)), on ωB97X-D3(BJ) structures, with a shared spin–orbit shift and, unless the value is vertical, zero-point energy. A member may never have been made. Each ion has the lowest form that any start reached. Other isomers weren't searched for, and may lie lower. Thresholds of attachment aren't checked against measurements."], "members": [{"member": "e⁻ + Ti(NMe2)4 → Ti(NMe2)3 + NMe2⁻", "ωB97M-V": 2.79, "PBE0-D3(BJ)": 2.86, "r²SCAN-D4": 2.93, "B2GP-PLYP-D3(BJ)": 3.17}, {"member": "e⁻ + Ti(NMe2)2(OH)2 → Ti(NMe2)(OH)2 + NMe2⁻", "ωB97M-V": 2.45, "PBE0-D3(BJ)": 2.56, "r²SCAN-D4": 2.69, "B2GP-PLYP-D3(BJ)": 2.78}, {"member": "e⁻ + Ti(NMe2)(OH)3 → Ti(OH)3 + NMe2⁻", "ωB97M-V": 2.39, "PBE0-D3(BJ)": 2.52, "r²SCAN-D4": 2.68, "B2GP-PLYP-D3(BJ)": 2.68, "CCSD(T)": 2.71}], "agreement": {"margin": 0.05, "all methods": {"on_each_member's_sign": {"agree": 3, "disagree": 0}, "on_each_pair's_order": {"agree": 2, "disagree": 0, "too_close_to_tell": 1}}, "PBE0-D3(BJ) against ωB97M-V": {"on_each_member's_sign": {"agree": 3, "disagree": 0}, "on_each_pair's_order": {"agree": 2, "disagree": 0, "too_close_to_tell": 1}, "mean_difference": 0.103, "mean_absolute_difference_as_percent_of_the_mean_size": 4.1, "mean_absolute_difference_in_changes_between_members_as_percent_of_their_mean_size": 15.0}, "r²SCAN-D4 against ωB97M-V": {"on_each_member's_sign": {"agree": 3, "disagree": 0}, "on_each_pair's_order": {"agree": 2, "disagree": 0, "too_close_to_tell": 1}, "mean_difference": 0.223, "mean_absolute_difference_as_percent_of_the_mean_size": 8.8, "mean_absolute_difference_in_changes_between_members_as_percent_of_their_mean_size": 37.5}, "B2GP-PLYP-D3(BJ) against ωB97M-V": {"on_each_member's_sign": {"agree": 3, "disagree": 0}, "on_each_pair's_order": {"agree": 3, "disagree": 0}, "mean_difference": 0.333, "mean_absolute_difference_as_percent_of_the_mean_size": 13.1, "mean_absolute_difference_in_changes_between_members_as_percent_of_their_mean_size": 22.5}}}, {"quantity": "the threshold at 0 K of dissociative ionisation, in eV", "methods_and_checks": ["A threshold is the least energy that an electron has to bring for the parts at rest, with no barrier or resonance calculated, and a negative one means that the step gives out energy. Single points in PySCF, in a triple-zeta basis with diffuse functions (quadruple zeta for CCSD(T)), on ωB97X-D3(BJ) structures, with a shared spin–orbit shift and, unless the value is vertical, zero-point energy. A member may never have been made. Each ion has the lowest form that any start reached. Other isomers weren't searched for, and may lie lower. The check that follows covers only the members that are marked as within it. On 16 measured thresholds of dissociative ionisation (of halomethanes, three hydrides and three carbonyls), ωB97M-V is off by a mean of 0.25 eV (2.1%), which passes the limit of 3% that was set beforehand, as do its trends."], "members": [{"member": "e⁻ + Ti(NMe2)4 → Ti(NMe2)3⁺ + NMe2 + 2 e⁻", "ωB97M-V": 9.01, "PBE0-D3(BJ)": 8.86, "r²SCAN-D4": 8.73, "B2GP-PLYP-D3(BJ)": 8.93}, {"member": "e⁻ + Ti(NMe2)2(OH)2 → Ti(NMe2)(OH)2⁺ + NMe2 + 2 e⁻", "ωB97M-V": 9.57, "PBE0-D3(BJ)": 9.49, "r²SCAN-D4": 9.44, "B2GP-PLYP-D3(BJ)": 9.59}, {"member": "e⁻ + Ti(NMe2)(OH)3 → Ti(OH)3⁺ + NMe2 + 2 e⁻", "ωB97M-V": 10.32, "PBE0-D3(BJ)": 10.26, "r²SCAN-D4": 10.21, "B2GP-PLYP-D3(BJ)": 10.43, "CCSD(T)": 10.59}], "agreement": {"margin": 0.05, "all methods": {"on_each_member's_sign": {"agree": 3, "disagree": 0}, "on_each_pair's_order": {"agree": 3, "disagree": 0}}, "PBE0-D3(BJ) against ωB97M-V": {"on_each_member's_sign": {"agree": 3, "disagree": 0}, "on_each_pair's_order": {"agree": 3, "disagree": 0}, "mean_difference": -0.0967, "mean_absolute_difference_as_percent_of_the_mean_size": 1.0, "mean_absolute_difference_in_changes_between_members_as_percent_of_their_mean_size": 6.9}, "r²SCAN-D4 against ωB97M-V": {"on_each_member's_sign": {"agree": 3, "disagree": 0}, "on_each_pair's_order": {"agree": 3, "disagree": 0}, "mean_difference": -0.173, "mean_absolute_difference_as_percent_of_the_mean_size": 1.8, "mean_absolute_difference_in_changes_between_members_as_percent_of_their_mean_size": 13.0}, "B2GP-PLYP-D3(BJ) against ωB97M-V": {"on_each_member's_sign": {"agree": 3, "disagree": 0}, "on_each_pair's_order": {"agree": 3, "disagree": 0}, "mean_difference": 0.0167, "mean_absolute_difference_as_percent_of_the_mean_size": 0.7, "mean_absolute_difference_in_changes_between_members_as_percent_of_their_mean_size": 14.5}}}, {"quantity": "the threshold at 0 K of dissociative attachment, with the electron on what remains, in eV", "methods_and_checks": ["A threshold is the least energy that an electron has to bring for the parts at rest, with no barrier or resonance calculated, and a negative one means that the step gives out energy. Single points in PySCF, in a triple-zeta basis with diffuse functions (quadruple zeta for CCSD(T)), on ωB97X-D3(BJ) structures, with a shared spin–orbit shift and, unless the value is vertical, zero-point energy. A member may never have been made. Each ion has the lowest form that any start reached. Other isomers weren't searched for, and may lie lower. Thresholds of attachment aren't checked against measurements."], "members": [{"member": "e⁻ + Ti(NMe2)4 → Ti(NMe2)3⁻ + NMe2", "note": "The singlet of Ti(NMe2)3⁻ lies too close to its triplet to be sure of its spin.", "ωB97M-V": 3.22, "PBE0-D3(BJ)": 3.18, "r²SCAN-D4": 3.32, "B2GP-PLYP-D3(BJ)": 3.68}, {"member": "e⁻ + Ti(NMe2)2(OH)2 → Ti(NMe2)(OH)2⁻ + NMe2", "note": "The methods disagree on the spin of Ti(NMe2)(OH)2⁻: the triplet is lower in PBE0-D3(BJ), by up to 0.04 eV. The relaxed Ti(NMe2)(OH)2⁻ is taken as the singlet in every method.", "ωB97M-V": 2.87, "PBE0-D3(BJ)": 3.01, "r²SCAN-D4": 3.06, "B2GP-PLYP-D3(BJ)": 3.18}, {"member": "e⁻ + Ti(NMe2)(OH)3 → Ti(OH)3⁻ + NMe2", "ωB97M-V": 2.67, "PBE0-D3(BJ)": 2.86, "r²SCAN-D4": 2.96, "B2GP-PLYP-D3(BJ)": 2.96, "CCSD(T)": 2.92}], "agreement": {"margin": 0.05, "all methods": {"on_each_member's_sign": {"agree": 3, "disagree": 0}, "on_each_pair's_order": {"agree": 3, "disagree": 0}}, "PBE0-D3(BJ) against ωB97M-V": {"on_each_member's_sign": {"agree": 3, "disagree": 0}, "on_each_pair's_order": {"agree": 3, "disagree": 0}, "mean_difference": 0.0967, "mean_absolute_difference_as_percent_of_the_mean_size": 4.2, "mean_absolute_difference_in_changes_between_members_as_percent_of_their_mean_size": 41.8}, "r²SCAN-D4 against ωB97M-V": {"on_each_member's_sign": {"agree": 3, "disagree": 0}, "on_each_pair's_order": {"agree": 3, "disagree": 0}, "mean_difference": 0.193, "mean_absolute_difference_as_percent_of_the_mean_size": 6.6, "mean_absolute_difference_in_changes_between_members_as_percent_of_their_mean_size": 34.5}, "B2GP-PLYP-D3(BJ) against ωB97M-V": {"on_each_member's_sign": {"agree": 3, "disagree": 0}, "on_each_pair's_order": {"agree": 3, "disagree": 0}, "mean_difference": 0.353, "mean_absolute_difference_as_percent_of_the_mean_size": 12.1, "mean_absolute_difference_in_changes_between_members_as_percent_of_their_mean_size": 30.9}}}]}